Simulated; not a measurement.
{"material": "amorphous Al₀.₈Hf₀.₂O₁.₁₆N₀.₂₉ on GaN", "family": "amorphous insulators on GaN and silicon carbide", "design": {"channel": "GaN", "host": "Al", "guest": "Hf", "share": 0.2, "nitrogen": 0.2}, "what": "one periodic stack of amorphous Al₀.₈Hf₀.₂O₁.₁₆N₀.₂₉ and GaN(0001), with two interfaces", "formula": "Al40Ga120Hf10H18N136O65", "method": "Quenched from the melt with the learned potential PET-MAD, and partly relaxed in r²SCAN with the channel's inner planes held. The barriers use this stack's line-up, HSE06 edges for the channel, and dielectric-dependent PBE0 edges for the vibrating glass. The channel is two mirrored halves, whose backs are capped with hydrogen and face each other across a gap.", "check_against_measurements": {"summary": "Barriers for holes were compared with 18 photoemission values from three groups, mostly of simple oxides on GaN. A change of insulator within one group's values was 0.63 eV off, against 1.03 eV for predicting no change, but among the metal oxides alone it was hardly better than predicting no change. Barriers for electrons failed the same check (1.6 eV off, no better than no change), and oxynitrides, the interface's own dipole and the other properties are unchecked.", "properties": {"barrier for holes": {"bar": "missed, with an error in a change of 0.63 eV, where 0.5 was allowed and predicting no change gives 1.03", "least_change_taken_as_resolved": "0.65 eV"}}, "failed": {"barrier for electrons": "an error in a change of 1.63 eV, against a bar of 0.50 and 1.60 for predicting no change"}}, "known_limit": "Against 12 measured cases on GaN and SiC, ten of this method's conduction edges were within about 0.8 eV, as often high as low. MgO's was about 3 eV too low, and that of an oxide of Al and Ti 1.5 eV too high. So a change in the barrier for electrons between insulators was no better than predicting none.", "caveats": ["By our own rule, a cell is partly crystallised if its cations' strongest Bragg peak is over half a perfect crystal's. Glassy ones have 0.15 to 0.4 of it, and some lie between.", "The hybrid's gaps of these glasses can miss those of real films by about 2 eV either way. Silica's is 9.9 eV against a measured 8.9 (Afanas'ev and Stesmans, 2000), and MgO's barriers on GaN are 2.3 eV for holes and 0.1 for electrons, against a measured 1.2 and 2.8 (Supardan and colleagues, 2019)."], "against_photoemission": "This very pair wasn't compared. In the check's Al₂O₃ on GaN, the insulator's conduction edge over the channel's valence edge is 0.13 eV above the median of 3 series of measurements (whose values span 0.8 eV), and the barrier for holes is within 0.1 eV of the median of 2 series of measurements (whose values span 0.8 eV). Nitrogen moves the valence edge, and this design may miss by another amount.", "quench_ps": 13.8, "partly_crystallised": false, "strongest_bragg_peak_of_the_cations": 0.411, "barriers_ev": {"electrons": 1.816, "holes": 0.848}, "r2scan_gap_at_one_k_point_ev": 1.43, "largest_force_left_ev_angstrom": 0.123, "structure_from_learned_potential": {"lattice_angstrom": [[9.567, 5.524, 0.0], [-9.567, 5.524, 0.0], [0.0, 0.0, 45.396]], "sites_fractional": [["Ga", 0.9979, 0.4998, 0.6161], ["Ga", 0.1664, 0.8372, 0.6165], ["Ga", 0.0027, 0.0035, 0.6168], ["Ga", 0.1639, 0.3343, 0.6159], ["Ga", 0.3318, 0.6716, 0.617], ["Ga", 0.3342, 0.1725, 0.6197], ["Ga", 0.4994, 0.503, 0.6197], ["Ga", 0.667, 0.8322, 0.6192], ["Ga", 0.498, 0.0059, 0.6206], ["Ga", 0.6646, 0.3365, 0.6197], ["Ga", 0.8352, 0.668, 0.617], ["Ga", 0.8315, 0.1684, 0.6164], ["N", 0.1645, 0.6687, 0.6035], ["N", 0.3331, 0.0031, 0.6039], ["N", 0.1668, 0.1691, 0.6027], ["N", 0.3343, 0.5047, 0.6039], ["N", 0.5025, 0.8389, 0.606], ["N", 0.5, 0.3395, 0.6039], ["N", 0.6669, 0.6676, 0.605], ["N", 0.8307, 0.9988, 0.6041], ["N", 0.6639, 0.1675, 0.6045], ["N", 0.8321, 0.5015, 0.6032], ["N", 0.9994, 0.8349, 0.6031], ["N", 0.9973, 0.3339, 0.6022], ["Ga", 0.1661, 0.6667, 0.5604], ["Ga", 0.3341, 0.0012, 0.5612], ["Ga", 0.1676, 0.1668, 0.5605], ["Ga", 0.3342, 0.5005, 0.5609], ["Ga", 0.5009, 0.8351, 0.5617], ["Ga", 0.4999, 0.3343, 0.5614], ["Ga", 0.6663, 0.6663, 0.5612], ["Ga", 0.8329, 0.9996, 0.5609], ["Ga", 0.6657, 0.1668, 0.5614], ["Ga", 0.8323, 0.4994, 0.5607], ["Ga", 0.0001, 0.8336, 0.5603], ["Ga", 0.9998, 0.3331, 0.5599], ["N", 0.0, 0.5, 0.5468], ["N", 0.1667, 0.8333, 0.5468], ["N", 0.0, 0.0, 0.5468], ["N", 0.1667, 0.3333, 0.5468], ["N", 0.3333, 0.6667, 0.5468], ["N", 0.3333, 0.1667, 0.5468], ["N", 0.5, 0.5, 0.5468], ["N", 0.6667, 0.8333, 0.5468], ["N", 0.5, 0.0, 0.5468], ["N", 0.6667, 0.3333, 0.5468], ["N", 0.8333, 0.6667, 0.5468], ["N", 0.8333, 0.1667, 0.5468], ["Ga", 0.0, 0.5, 0.5036], ["Ga", 0.1667, 0.8333, 0.5036], ["Ga", 0.0, 0.0, 0.5036], ["Ga", 0.1667, 0.3333, 0.5036], ["Ga", 0.3333, 0.6667, 0.5036], ["Ga", 0.3333, 0.1667, 0.5036], ["Ga", 0.5, 0.5, 0.5036], ["Ga", 0.6667, 0.8333, 0.5036], ["Ga", 0.5, 0.0, 0.5036], ["Ga", 0.6667, 0.3333, 0.5036], ["Ga", 0.8333, 0.6667, 0.5036], ["Ga", 0.8333, 0.1667, 0.5036], ["N", 0.1667, 0.6667, 0.4895], ["N", 0.3333, 1.0, 0.4895], ["N", 0.1667, 0.1667, 0.4895], ["N", 0.3333, 0.5, 0.4895], ["N", 0.5, 0.8333, 0.4895], ["N", 0.5, 0.3333, 0.4895], ["N", 0.6667, 0.6667, 0.4895], ["N", 0.8333, 1.0, 0.4895], ["N", 0.6667, 0.1667, 0.4895], ["N", 0.8333, 0.5, 0.4895], ["N", 0.0, 0.8333, 0.4895], ["N", 1.0, 0.3333, 0.4895], ["Ga", 0.1667, 0.6667, 0.4464], ["Ga", 0.3333, 1.0, 0.4464], ["Ga", 0.1667, 0.1667, 0.4464], ["Ga", 0.3333, 0.5, 0.4464], ["Ga", 0.5, 0.8333, 0.4464], ["Ga", 0.5, 0.3333, 0.4464], ["Ga", 0.6667, 0.6667, 0.4464], ["Ga", 0.8333, 1.0, 0.4464], ["Ga", 0.6667, 0.1667, 0.4464], ["Ga", 0.8333, 0.5, 0.4464], ["Ga", 0.0, 0.8333, 0.4464], ["Ga", 1.0, 0.3333, 0.4464], ["N", 0.0, 0.5, 0.4323], ["N", 0.1667, 0.8333, 0.4323], ["N", 0.0, 0.0, 0.4323], ["N", 0.1667, 0.3333, 0.4323], ["N", 0.3333, 0.6667, 0.4323], ["N", 0.3333, 0.1667, 0.4323], ["N", 0.5, 0.5, 0.4323], ["N", 0.6667, 0.8333, 0.4323], ["N", 0.5, 0.0, 0.4323], ["N", 0.6667, 0.3333, 0.4323], ["N", 0.8333, 0.6667, 0.4323], ["N", 0.8333, 0.1667, 0.4323], ["Ga", 0.0, 0.5, 0.3892], ["Ga", 0.1667, 0.8333, 0.3892], ["Ga", 0.0, 0.0, 0.3892], ["Ga", 0.1667, 0.3333, 0.3892], ["Ga", 0.3333, 0.6667, 0.3892], ["Ga", 0.3333, 0.1667, 0.3892], ["Ga", 0.5, 0.5, 0.3892], ["Ga", 0.6667, 0.8333, 0.3892], ["Ga", 0.5, 0.0, 0.3892], ["Ga", 0.6667, 0.3333, 0.3892], ["Ga", 0.8333, 0.6667, 0.3892], ["Ga", 0.8333, 0.1667, 0.3892], ["N", 0.1667, 0.6667, 0.3751], ["N", 0.3333, 1.0, 0.3751], ["N", 0.1667, 0.1667, 0.3751], ["N", 0.3333, 0.5, 0.3751], ["N", 0.5, 0.8333, 0.3751], ["N", 0.5, 0.3333, 0.3751], ["N", 0.6667, 0.6667, 0.3751], ["N", 0.8333, 1.0, 0.3751], ["N", 0.6667, 0.1667, 0.3751], ["N", 0.8333, 0.5, 0.3751], ["N", 0.0, 0.8333, 0.3751], ["N", 1.0, 0.3333, 0.3751], ["H", 0.3333, 1.0, 0.3526], ["H", 0.1667, 0.1667, 0.3526], ["H", 0.3333, 0.5, 0.3526], ["H", 0.5, 0.8333, 0.3526], ["H", 0.6667, 0.6667, 0.3526], ["H", 0.6667, 0.1667, 0.3526], ["H", 0.8333, 0.5, 0.3526], ["H", 0.0, 0.8333, 0.3526], ["H", 1.0, 0.3333, 0.3526], ["Ga", 0.0078, 0.5009, 0.0006], ["Ga", 0.1741, 0.8324, 0.9984], ["Ga", 0.0018, 0.9973, 0.0007], ["Ga", 0.1852, 0.3341, 0.0007], ["Ga", 0.3351, 0.6665, 0.001], ["Ga", 0.3329, 0.1558, 0.0018], ["Ga", 0.5056, 0.508, 0.0038], ["Ga", 0.6718, 0.8371, 0.9972], ["Ga", 0.5083, 0.997, 0.0], ["Ga", 0.67, 0.333, 0.9973], ["Ga", 0.8378, 0.6661, 0.0011], ["Ga", 0.8462, 0.1714, 0.9981], ["N", 0.1691, 0.6678, 0.015], ["N", 0.3397, 0.995, 0.0145], ["N", 0.1691, 0.1611, 0.0144], ["N", 0.3393, 0.5045, 0.0165], ["N", 0.5064, 0.8315, 0.0143], ["N", 0.5004, 0.3322, 0.013], ["N", 0.6754, 0.6735, 0.0146], ["N", 0.8361, 0.0004, 0.0135], ["N", 0.6748, 0.169, 0.0121], ["N", 0.8363, 0.4974, 0.0129], ["N", 0.0062, 0.8321, 0.014], ["N", 0.0136, 0.336, 0.0136], ["Ga", 0.167, 0.6672, 0.0574], ["Ga", 0.3338, 0.9982, 0.0574], ["Ga", 0.1666, 0.1659, 0.0576], ["Ga", 0.3334, 0.5007, 0.0585], ["Ga", 0.5013, 0.8329, 0.0571], ["Ga", 0.5004, 0.3328, 0.0569], ["Ga", 0.6685, 0.6693, 0.0575], ["Ga", 0.8329, 0.9997, 0.0566], ["Ga", 0.668, 0.1671, 0.0561], ["Ga", 0.8335, 0.4992, 0.0567], ["Ga", 0.0015, 0.8333, 0.057], ["Ga", 0.0017, 0.3335, 0.0568], ["N", 0.0, 0.5, 0.0713], ["N", 0.1667, 0.8333, 0.0713], ["N", 0.0, 0.0, 0.0713], ["N", 0.1667, 0.3333, 0.0713], ["N", 0.3333, 0.6667, 0.0713], ["N", 0.3333, 0.1667, 0.0713], ["N", 0.5, 0.5, 0.0713], ["N", 0.6667, 0.8333, 0.0713], ["N", 0.5, 0.0, 0.0713], ["N", 0.6667, 0.3333, 0.0713], ["N", 0.8333, 0.6667, 0.0713], ["N", 0.8333, 0.1667, 0.0713], ["Ga", 0.0, 0.5, 0.1144], ["Ga", 0.1667, 0.8333, 0.1144], ["Ga", 0.0, 0.0, 0.1144], ["Ga", 0.1667, 0.3333, 0.1144], ["Ga", 0.3333, 0.6667, 0.1144], ["Ga", 0.3333, 0.1667, 0.1144], ["Ga", 0.5, 0.5, 0.1144], ["Ga", 0.6667, 0.8333, 0.1144], ["Ga", 0.5, 0.0, 0.1144], ["Ga", 0.6667, 0.3333, 0.1144], ["Ga", 0.8333, 0.6667, 0.1144], ["Ga", 0.8333, 0.1667, 0.1144], ["N", 0.1667, 0.6667, 0.1285], ["N", 0.3333, 1.0, 0.1285], ["N", 0.1667, 0.1667, 0.1285], ["N", 0.3333, 0.5, 0.1285], ["N", 0.5, 0.8333, 0.1285], ["N", 0.5, 0.3333, 0.1285], ["N", 0.6667, 0.6667, 0.1285], ["N", 0.8333, 1.0, 0.1285], ["N", 0.6667, 0.1667, 0.1285], ["N", 0.8333, 0.5, 0.1285], ["N", 0.0, 0.8333, 0.1285], ["N", 1.0, 0.3333, 0.1285], ["Ga", 0.1667, 0.6667, 0.1716], ["Ga", 0.3333, 1.0, 0.1716], ["Ga", 0.1667, 0.1667, 0.1716], ["Ga", 0.3333, 0.5, 0.1716], ["Ga", 0.5, 0.8333, 0.1716], ["Ga", 0.5, 0.3333, 0.1716], ["Ga", 0.6667, 0.6667, 0.1716], ["Ga", 0.8333, 1.0, 0.1716], ["Ga", 0.6667, 0.1667, 0.1716], ["Ga", 0.8333, 0.5, 0.1716], ["Ga", 0.0, 0.8333, 0.1716], ["Ga", 1.0, 0.3333, 0.1716], ["N", 0.0, 0.5, 0.1857], ["N", 0.1667, 0.8333, 0.1857], ["N", 0.0, 0.0, 0.1857], ["N", 0.1667, 0.3333, 0.1857], ["N", 0.3333, 0.6667, 0.1857], ["N", 0.3333, 0.1667, 0.1857], ["N", 0.5, 0.5, 0.1857], ["N", 0.6667, 0.8333, 0.1857], ["N", 0.5, 0.0, 0.1857], ["N", 0.6667, 0.3333, 0.1857], ["N", 0.8333, 0.6667, 0.1857], ["N", 0.8333, 0.1667, 0.1857], ["Ga", 0.0, 0.5, 0.2288], ["Ga", 0.1667, 0.8333, 0.2288], ["Ga", 0.0, 0.0, 0.2288], ["Ga", 0.1667, 0.3333, 0.2288], ["Ga", 0.3333, 0.6667, 0.2288], ["Ga", 0.3333, 0.1667, 0.2288], ["Ga", 0.5, 0.5, 0.2288], ["Ga", 0.6667, 0.8333, 0.2288], ["Ga", 0.5, 0.0, 0.2288], ["Ga", 0.6667, 0.3333, 0.2288], ["Ga", 0.8333, 0.6667, 0.2288], ["Ga", 0.8333, 0.1667, 0.2288], ["N", 0.1667, 0.6667, 0.2429], ["N", 0.3333, 1.0, 0.2429], ["N", 0.1667, 0.1667, 0.2429], ["N", 0.3333, 0.5, 0.2429], ["N", 0.5, 0.8333, 0.2429], ["N", 0.5, 0.3333, 0.2429], ["N", 0.6667, 0.6667, 0.2429], ["N", 0.8333, 1.0, 0.2429], ["N", 0.6667, 0.1667, 0.2429], ["N", 0.8333, 0.5, 0.2429], ["N", 0.0, 0.8333, 0.2429], ["N", 1.0, 0.3333, 0.2429], ["H", 0.3333, 1.0, 0.2654], ["H", 0.1667, 0.1667, 0.2654], ["H", 0.3333, 0.5, 0.2654], ["H", 0.5, 0.8333, 0.2654], ["H", 0.6667, 0.6667, 0.2654], ["H", 0.6667, 0.1667, 0.2654], ["H", 0.8333, 0.5, 0.2654], ["H", 0.0, 0.8333, 0.2654], ["H", 1.0, 0.3333, 0.2654], ["O", 0.8581, 0.8629, 0.8018], ["O", 0.1778, 0.7057, 0.8498], ["O", 0.6747, 0.6202, 0.9069], ["Al", 0.1069, 0.9739, 0.8868], ["O", 0.3832, 0.3263, 0.7383], ["Al", 0.2778, 0.8039, 0.8804], ["O", 0.8671, 0.5516, 0.8745], ["O", 0.3203, 0.3629, 0.8156], ["Hf", 0.508, 0.3527, 0.8163], ["O", 0.1708, 0.5103, 0.808], ["Al", 0.0089, 0.0318, 0.7295], ["O", 0.1498, 0.3866, 0.9245], ["N", 0.1894, 0.6759, 0.7133], ["O", 0.242, 0.388, 0.8698], ["O", 0.2528, 0.9515, 0.8952], ["O", 0.5888, 0.4848, 0.8498], ["O", 0.8781, 0.5468, 0.7084], ["Al", 0.8347, 0.683, 0.8888], ["N", 0.9743, 0.8429, 0.7141], ["Al", 0.0024, 0.8397, 0.6732], ["Al", 0.8307, 0.6679, 0.7226], ["Hf", 0.846, 0.0448, 0.7962], ["Al", 0.3072, 0.5079, 0.6694], ["Al", 0.5923, 0.182, 0.7456], ["O", 0.5026, 0.1926, 0.7135], ["O", 0.8396, 0.6896, 0.9591], ["N", 0.5647, 0.5463, 0.7827], ["Hf", 0.8608, 0.0224, 0.9346], ["Al", 0.3393, 0.1412, 0.735], ["Al", 0.1316, 0.8744, 0.7371], ["O", 0.9655, 0.4643, 0.6567], ["Hf", 0.1227, 0.3269, 0.8334], ["O", 0.159, 0.0422, 0.749], ["O", 0.9631, 0.6881, 0.8167], ["N", 0.1589, 0.3391, 0.6577], ["Al", 0.7375, 0.1923, 0.8958], ["O", 0.9973, 0.9744, 0.9596], ["O", 0.2885, 0.3542, 0.9652], ["O", 0.6568, 0.3774, 0.7537], ["O", 0.4472, 0.9246, 0.8598], ["O", 0.0827, 0.1066, 0.9035], ["Al", 0.8472, 0.0055, 0.6714], ["O", 0.4703, 0.0152, 0.6615], ["O", 0.968, 0.8259, 0.9081], ["O", 0.3497, 0.1328, 0.9599], ["N", 0.6722, 0.8367, 0.9523], ["O", 0.2781, 0.9637, 0.7131], ["Al", 0.0172, 0.5227, 0.7247], ["Al", 0.4838, 0.794, 0.9395], ["O", 0.8579, 0.1625, 0.6574], ["O", 0.3116, 0.4941, 0.708], ["N", 0.3992, 0.6891, 0.7628], ["O", 0.1414, 0.1854, 0.7086], ["O", 0.4523, 0.1861, 0.8392], ["Al", 0.9537, 0.8386, 0.8295], ["O", 0.7072, 0.858, 0.7612], ["O", 0.812, 0.7272, 0.853], ["O", 0.8636, 0.6689, 0.6585], ["Al", 0.4967, 0.8611, 0.8284], ["O", 0.0913, 0.9513, 0.8499], ["O", 0.0274, 0.5076, 0.9591], ["Al", 0.8237, 0.3135, 0.8296], ["Al", 0.515, 0.1074, 0.8628], ["O", 0.361, 0.8547, 0.8059], ["Al", 0.8783, 0.1823, 0.7302], ["N", 0.6625, 0.3436, 0.6605], ["O", 0.9844, 0.3953, 0.8519], ["O", 0.188, 0.3944, 0.7623], ["O", 0.8883, 0.3533, 0.9071], ["Al", 0.5883, 0.6914, 0.6872], ["O", 0.7499, 0.188, 0.7498], ["N", 0.9927, 0.3502, 0.7125], ["Hf", 0.3889, 0.5627, 0.7952], ["Al", 0.8266, 0.4914, 0.6714], ["Al", 0.0078, 0.8285, 0.9468], ["Al", 0.6816, 0.6763, 0.944], ["Al", 0.1734, 0.1783, 0.6704], ["O", 0.8572, 0.0331, 0.709], ["N", 0.1684, 0.8258, 0.9556], ["O", 0.9978, 0.1282, 0.8276], ["O", 0.4994, 0.9602, 0.9595], ["O", 0.5063, 0.9701, 0.7477], ["N", 0.0076, 0.0024, 0.659], ["Hf", 0.3009, 0.8338, 0.6846], ["Al", 0.7264, 0.7258, 0.7789], ["O", 0.7044, 0.2034, 0.8573], ["O", 0.465, 0.6863, 0.8306], ["O", 0.6407, 0.3409, 0.9575], ["N", 0.7438, 0.4148, 0.8133], ["O", 0.1314, 0.636, 0.9042], ["Hf", 0.3833, 0.0035, 0.9317], ["Al", 0.5582, 0.4632, 0.7458], ["O", 0.8229, 0.6528, 0.7613], ["O", 0.429, 0.1267, 0.7684], ["O", 0.4412, 0.6242, 0.9139], ["O", 0.5501, 0.1375, 0.9029], ["Al", 0.9958, 0.504, 0.8822], ["N", 0.9911, 0.5248, 0.7659], ["Al", 0.9937, 0.33, 0.673], ["O", 0.6478, 0.6067, 0.7146], ["Al", 0.374, 0.9435, 0.7732], ["O", 0.3123, 0.6673, 0.6581], ["O", 0.918, 0.2742, 0.8015], ["O", 0.1881, 0.8291, 0.7694], ["Al", 0.048, 0.4064, 0.7775], ["O", 0.5025, 0.7657, 0.7085], ["O", 0.6611, 0.9823, 0.8137], ["Al", 0.7976, 0.5637, 0.8389], ["Al", 0.173, 0.6673, 0.9428], ["Hf", 0.1479, 0.6929, 0.8065], ["O", 0.1496, 0.8283, 0.6586], ["Hf", 0.471, 0.5152, 0.8816], ["Al", 0.2305, 0.3403, 0.7301], ["O", 0.9571, 0.119, 0.7573], ["N", 0.8903, 0.186, 0.9577], ["O", 0.5374, 0.538, 0.962], ["O", 0.7701, 0.0565, 0.9018], ["Al", 0.3241, 0.6407, 0.727], ["Al", 0.9824, 0.353, 0.9387], ["Al", 0.8131, 0.4885, 0.7752], ["Hf", 0.4645, 0.335, 0.9477], ["N", 0.3234, 0.6546, 0.9597], ["Al", 0.5531, 0.8402, 0.7468], ["O", 0.6989, 0.8379, 0.662], ["Al", 0.2015, 0.2844, 0.9026], ["Al", 0.4975, 0.1949, 0.6747], ["N", 0.3932, 0.3471, 0.9076], ["Al", 0.3192, 0.5033, 0.9421], ["O", 0.4851, 0.5592, 0.6599], ["O", 0.3854, 0.8335, 0.9134], ["N", 0.3368, 0.1894, 0.6605]]}, "structure_after_r2scan": {"lattice_angstrom": [[9.567, 5.524, 0.0], [-9.567, 5.524, 0.0], [0.0, 0.0, 45.396]], "sites_fractional": [["Ga", 0.9943, 0.4975, 0.6164], ["Ga", 0.164, 0.8352, 0.6172], ["Ga", 0.9997, 0.001, 0.6171], ["Ga", 0.1601, 0.3321, 0.6163], ["Ga", 0.3283, 0.6692, 0.6174], ["Ga", 0.3311, 0.1707, 0.6203], ["Ga", 0.4961, 0.5016, 0.62], ["Ga", 0.6636, 0.8302, 0.6193], ["Ga", 0.4948, 0.0037, 0.621], ["Ga", 0.6605, 0.334, 0.6201], ["Ga", 0.8324, 0.6658, 0.6172], ["Ga", 0.8286, 0.1662, 0.6164], ["N", 0.1613, 0.6668, 0.6038], ["N", 0.3304, 0.0012, 0.6043], ["N", 0.1641, 0.1673, 0.603], ["N", 0.331, 0.5026, 0.6041], ["N", 0.4993, 0.8367, 0.6062], ["N", 0.4967, 0.3379, 0.6042], ["N", 0.6643, 0.6659, 0.6052], ["N", 0.828, 0.9966, 0.6041], ["N", 0.661, 0.1654, 0.6048], ["N", 0.8289, 0.4993, 0.6034], ["N", 0.9973, 0.8329, 0.6034], ["N", 0.9943, 0.3323, 0.6024], ["Ga", 0.1658, 0.6667, 0.5607], ["Ga", 0.3336, 0.001, 0.5614], ["Ga", 0.1674, 0.1668, 0.5607], ["Ga", 0.3337, 0.5002, 0.5611], ["Ga", 0.5005, 0.835, 0.5618], ["Ga", 0.4995, 0.334, 0.5616], ["Ga", 0.6659, 0.666, 0.5614], ["Ga", 0.8327, 0.9994, 0.561], ["Ga", 0.6651, 0.1666, 0.5616], ["Ga", 0.8319, 0.4992, 0.5608], ["Ga", 0.9999, 0.8333, 0.5605], ["Ga", 0.9995, 0.3331, 0.5601], ["N", 0.0, 0.5, 0.5468], ["N", 0.1667, 0.8333, 0.5468], ["N", 0.0, 0.0, 0.5468], ["N", 0.1667, 0.3333, 0.5468], ["N", 0.3333, 0.6667, 0.5468], ["N", 0.3333, 0.1667, 0.5468], ["N", 0.5, 0.5, 0.5468], ["N", 0.6667, 0.8333, 0.5468], ["N", 0.5, 0.0, 0.5468], ["N", 0.6667, 0.3333, 0.5468], ["N", 0.8333, 0.6667, 0.5468], ["N", 0.8333, 0.1667, 0.5468], ["Ga", 0.0, 0.5, 0.5036], ["Ga", 0.1667, 0.8333, 0.5036], ["Ga", 0.0, 0.0, 0.5036], ["Ga", 0.1667, 0.3333, 0.5036], ["Ga", 0.3333, 0.6667, 0.5036], ["Ga", 0.3333, 0.1667, 0.5036], ["Ga", 0.5, 0.5, 0.5036], ["Ga", 0.6667, 0.8333, 0.5036], ["Ga", 0.5, 0.0, 0.5036], ["Ga", 0.6667, 0.3333, 0.5036], ["Ga", 0.8333, 0.6667, 0.5036], ["Ga", 0.8333, 0.1667, 0.5036], ["N", 0.1667, 0.6667, 0.4895], ["N", 0.3333, 1.0, 0.4895], ["N", 0.1667, 0.1667, 0.4895], ["N", 0.3333, 0.5, 0.4895], ["N", 0.5, 0.8333, 0.4895], ["N", 0.5, 0.3333, 0.4895], ["N", 0.6667, 0.6667, 0.4895], ["N", 0.8333, 1.0, 0.4895], ["N", 0.6667, 0.1667, 0.4895], ["N", 0.8333, 0.5, 0.4895], ["N", 0.0, 0.8333, 0.4895], ["N", 1.0, 0.3333, 0.4895], ["Ga", 0.1667, 0.6667, 0.4464], ["Ga", 0.3333, 1.0, 0.4464], ["Ga", 0.1667, 0.1667, 0.4464], ["Ga", 0.3333, 0.5, 0.4464], ["Ga", 0.5, 0.8333, 0.4464], ["Ga", 0.5, 0.3333, 0.4464], ["Ga", 0.6667, 0.6667, 0.4464], ["Ga", 0.8333, 1.0, 0.4464], ["Ga", 0.6667, 0.1667, 0.4464], ["Ga", 0.8333, 0.5, 0.4464], ["Ga", 0.0, 0.8333, 0.4464], ["Ga", 1.0, 0.3333, 0.4464], ["N", 0.0, 0.5, 0.4323], ["N", 0.1667, 0.8333, 0.4323], ["N", 0.0, 0.0, 0.4323], ["N", 0.1667, 0.3333, 0.4323], ["N", 0.3333, 0.6667, 0.4323], ["N", 0.3333, 0.1667, 0.4323], ["N", 0.5, 0.5, 0.4323], ["N", 0.6667, 0.8333, 0.4323], ["N", 0.5, 0.0, 0.4323], ["N", 0.6667, 0.3333, 0.4323], ["N", 0.8333, 0.6667, 0.4323], ["N", 0.8333, 0.1667, 0.4323], ["Ga", 0.0, 0.5, 0.3892], ["Ga", 0.1667, 0.8333, 0.3892], ["Ga", 0.0, 0.0, 0.3892], ["Ga", 0.1667, 0.3333, 0.3892], ["Ga", 0.3333, 0.6667, 0.3892], ["Ga", 0.3333, 0.1667, 0.3892], ["Ga", 0.5, 0.5, 0.3892], ["Ga", 0.6667, 0.8333, 0.3892], ["Ga", 0.5, 0.0, 0.3892], ["Ga", 0.6667, 0.3333, 0.3892], ["Ga", 0.8333, 0.6667, 0.3892], ["Ga", 0.8333, 0.1667, 0.3892], ["N", 0.1667, 0.6667, 0.3751], ["N", 0.3333, 1.0, 0.3751], ["N", 0.1667, 0.1667, 0.3751], ["N", 0.3333, 0.5, 0.3751], ["N", 0.5, 0.8333, 0.3751], ["N", 0.5, 0.3333, 0.3751], ["N", 0.6667, 0.6667, 0.3751], ["N", 0.8333, 1.0, 0.3751], ["N", 0.6667, 0.1667, 0.3751], ["N", 0.8333, 0.5, 0.3751], ["N", 0.0, 0.8333, 0.3751], ["N", 1.0, 0.3333, 0.3751], ["H", 0.3333, 1.0, 0.3526], ["H", 0.1667, 0.1667, 0.3526], ["H", 0.3333, 0.5, 0.3526], ["H", 0.5, 0.8333, 0.3526], ["H", 0.6667, 0.6667, 0.3526], ["H", 0.6667, 0.1667, 0.3526], ["H", 0.8333, 0.5, 0.3526], ["H", 0.0, 0.8333, 0.3526], ["H", 1.0, 0.3333, 0.3526], ["Ga", 0.0057, 0.4999, 0.0006], ["Ga", 0.1708, 0.8318, 0.9985], ["Ga", 0.9996, 0.9965, 0.0003], ["Ga", 0.1826, 0.3335, 0.0005], ["Ga", 0.3327, 0.6652, 0.0009], ["Ga", 0.3313, 0.1559, 0.0015], ["Ga", 0.5029, 0.5075, 0.0034], ["Ga", 0.6694, 0.8367, 0.9968], ["Ga", 0.5056, 0.9962, 0.9997], ["Ga", 0.6674, 0.3331, 0.9971], ["Ga", 0.8351, 0.6652, 0.0009], ["Ga", 0.845, 0.1716, 0.9976], ["N", 0.1674, 0.6673, 0.015], ["N", 0.338, 0.9951, 0.0144], ["N", 0.1672, 0.1603, 0.0142], ["N", 0.3374, 0.5036, 0.0165], ["N", 0.5044, 0.8311, 0.0142], ["N", 0.4981, 0.3323, 0.0132], ["N", 0.6731, 0.6728, 0.0145], ["N", 0.8344, 0.0002, 0.0132], ["N", 0.6727, 0.1686, 0.012], ["N", 0.8347, 0.4972, 0.013], ["N", 0.0034, 0.8315, 0.0141], ["N", 0.0122, 0.3357, 0.0136], ["Ga", 0.1668, 0.6672, 0.0573], ["Ga", 0.3337, 0.9983, 0.0572], ["Ga", 0.1663, 0.1658, 0.0574], ["Ga", 0.3332, 0.5008, 0.0583], ["Ga", 0.5011, 0.8329, 0.0569], ["Ga", 0.5, 0.333, 0.0569], ["Ga", 0.6682, 0.6692, 0.0573], ["Ga", 0.8326, 0.9997, 0.0564], ["Ga", 0.6677, 0.1671, 0.0559], ["Ga", 0.8333, 0.4993, 0.0566], ["Ga", 0.001, 0.8332, 0.057], ["Ga", 0.0016, 0.3335, 0.0567], ["N", 0.0, 0.5, 0.0713], ["N", 0.1667, 0.8333, 0.0713], ["N", 0.0, 0.0, 0.0713], ["N", 0.1667, 0.3333, 0.0713], ["N", 0.3333, 0.6667, 0.0713], ["N", 0.3333, 0.1667, 0.0713], ["N", 0.5, 0.5, 0.0713], ["N", 0.6667, 0.8333, 0.0713], ["N", 0.5, 0.0, 0.0713], ["N", 0.6667, 0.3333, 0.0713], ["N", 0.8333, 0.6667, 0.0713], ["N", 0.8333, 0.1667, 0.0713], ["Ga", 0.0, 0.5, 0.1144], ["Ga", 0.1667, 0.8333, 0.1144], ["Ga", 0.0, 0.0, 0.1144], ["Ga", 0.1667, 0.3333, 0.1144], ["Ga", 0.3333, 0.6667, 0.1144], ["Ga", 0.3333, 0.1667, 0.1144], ["Ga", 0.5, 0.5, 0.1144], ["Ga", 0.6667, 0.8333, 0.1144], ["Ga", 0.5, 0.0, 0.1144], ["Ga", 0.6667, 0.3333, 0.1144], ["Ga", 0.8333, 0.6667, 0.1144], ["Ga", 0.8333, 0.1667, 0.1144], ["N", 0.1667, 0.6667, 0.1285], ["N", 0.3333, 1.0, 0.1285], ["N", 0.1667, 0.1667, 0.1285], ["N", 0.3333, 0.5, 0.1285], ["N", 0.5, 0.8333, 0.1285], ["N", 0.5, 0.3333, 0.1285], ["N", 0.6667, 0.6667, 0.1285], ["N", 0.8333, 1.0, 0.1285], ["N", 0.6667, 0.1667, 0.1285], ["N", 0.8333, 0.5, 0.1285], ["N", 0.0, 0.8333, 0.1285], ["N", 1.0, 0.3333, 0.1285], ["Ga", 0.1667, 0.6667, 0.1716], ["Ga", 0.3333, 1.0, 0.1716], ["Ga", 0.1667, 0.1667, 0.1716], ["Ga", 0.3333, 0.5, 0.1716], ["Ga", 0.5, 0.8333, 0.1716], ["Ga", 0.5, 0.3333, 0.1716], ["Ga", 0.6667, 0.6667, 0.1716], ["Ga", 0.8333, 1.0, 0.1716], ["Ga", 0.6667, 0.1667, 0.1716], ["Ga", 0.8333, 0.5, 0.1716], ["Ga", 0.0, 0.8333, 0.1716], ["Ga", 1.0, 0.3333, 0.1716], ["N", 0.0, 0.5, 0.1857], ["N", 0.1667, 0.8333, 0.1857], ["N", 0.0, 0.0, 0.1857], ["N", 0.1667, 0.3333, 0.1857], ["N", 0.3333, 0.6667, 0.1857], ["N", 0.3333, 0.1667, 0.1857], ["N", 0.5, 0.5, 0.1857], ["N", 0.6667, 0.8333, 0.1857], ["N", 0.5, 0.0, 0.1857], ["N", 0.6667, 0.3333, 0.1857], ["N", 0.8333, 0.6667, 0.1857], ["N", 0.8333, 0.1667, 0.1857], ["Ga", 0.0, 0.5, 0.2288], ["Ga", 0.1667, 0.8333, 0.2288], ["Ga", 0.0, 0.0, 0.2288], ["Ga", 0.1667, 0.3333, 0.2288], ["Ga", 0.3333, 0.6667, 0.2288], ["Ga", 0.3333, 0.1667, 0.2288], ["Ga", 0.5, 0.5, 0.2288], ["Ga", 0.6667, 0.8333, 0.2288], ["Ga", 0.5, 0.0, 0.2288], ["Ga", 0.6667, 0.3333, 0.2288], ["Ga", 0.8333, 0.6667, 0.2288], ["Ga", 0.8333, 0.1667, 0.2288], ["N", 0.1667, 0.6667, 0.2429], ["N", 0.3333, 1.0, 0.2429], ["N", 0.1667, 0.1667, 0.2429], ["N", 0.3333, 0.5, 0.2429], ["N", 0.5, 0.8333, 0.2429], ["N", 0.5, 0.3333, 0.2429], ["N", 0.6667, 0.6667, 0.2429], ["N", 0.8333, 1.0, 0.2429], ["N", 0.6667, 0.1667, 0.2429], ["N", 0.8333, 0.5, 0.2429], ["N", 0.0, 0.8333, 0.2429], ["N", 1.0, 0.3333, 0.2429], ["H", 0.3333, 1.0, 0.2654], ["H", 0.1667, 0.1667, 0.2654], ["H", 0.3333, 0.5, 0.2654], ["H", 0.5, 0.8333, 0.2654], ["H", 0.6667, 0.6667, 0.2654], ["H", 0.6667, 0.1667, 0.2654], ["H", 0.8333, 0.5, 0.2654], ["H", 0.0, 0.8333, 0.2654], ["H", 1.0, 0.3333, 0.2654], ["O", 0.8453, 0.8557, 0.8012], ["O", 0.1487, 0.6775, 0.8521], ["O", 0.6656, 0.6165, 0.9066], ["Al", 0.096, 0.9692, 0.8863], ["O", 0.3777, 0.319, 0.7385], ["Al", 0.2605, 0.7937, 0.8812], ["O", 0.8574, 0.5492, 0.8737], ["O", 0.3068, 0.3495, 0.815], ["Hf", 0.4912, 0.3366, 0.816], ["O", 0.158, 0.4999, 0.8081], ["Al", 0.0022, 0.0271, 0.7299], ["O", 0.1445, 0.3863, 0.9242], ["N", 0.1787, 0.6685, 0.7139], ["O", 0.2318, 0.383, 0.8689], ["O", 0.2408, 0.946, 0.8954], ["O", 0.5739, 0.4733, 0.8494], ["O", 0.8688, 0.5429, 0.7088], ["Al", 0.8242, 0.679, 0.8882], ["N", 0.9676, 0.8392, 0.7143], ["Al", 0.9982, 0.8357, 0.6736], ["Al", 0.822, 0.6643, 0.7226], ["Hf", 0.8288, 0.0356, 0.7957], ["Al", 0.3001, 0.5035, 0.6699], ["Al", 0.5833, 0.1725, 0.747], ["O", 0.4962, 0.1825, 0.7144], ["O", 0.8331, 0.6879, 0.9592], ["N", 0.554, 0.5383, 0.783], ["Hf", 0.8567, 0.0235, 0.9339], ["Al", 0.333, 0.1333, 0.7357], ["Al", 0.1233, 0.8688, 0.7375], ["O", 0.9591, 0.4601, 0.6569], ["Hf", 0.1078, 0.3147, 0.8331], ["O", 0.1522, 0.0373, 0.7493], ["O", 0.9477, 0.6792, 0.8165], ["N", 0.1517, 0.3347, 0.6582], ["Al", 0.7334, 0.1949, 0.8954], ["O", 0.9913, 0.9719, 0.9595], ["O", 0.2843, 0.353, 0.9652], ["O", 0.6497, 0.3695, 0.7538], ["O", 0.4295, 0.911, 0.8603], ["O", 0.0732, 0.1039, 0.9028], ["Al", 0.8419, 0.0013, 0.6716], ["O", 0.4654, 0.0106, 0.6619], ["O", 0.9574, 0.8225, 0.9078], ["O", 0.346, 0.1329, 0.9597], ["N", 0.6677, 0.8365, 0.9522], ["O", 0.2708, 0.9567, 0.714], ["Al", 0.0057, 0.5168, 0.7252], ["Al", 0.4768, 0.7911, 0.9389], ["O", 0.8528, 0.1578, 0.6574], ["O", 0.3024, 0.4866, 0.7085], ["N", 0.3886, 0.6783, 0.7635], ["O", 0.1339, 0.1811, 0.7089], ["O", 0.4402, 0.1731, 0.8395], ["Al", 0.9381, 0.8302, 0.8293], ["O", 0.6952, 0.8505, 0.7606], ["O", 0.795, 0.7203, 0.8526], ["O", 0.8601, 0.6656, 0.6586], ["Al", 0.48, 0.8447, 0.8295], ["O", 0.0774, 0.9394, 0.8497], ["O", 0.0231, 0.5059, 0.9594], ["Al", 0.8119, 0.3057, 0.8296], ["Al", 0.5049, 0.096, 0.863], ["O", 0.3415, 0.8366, 0.8073], ["Al", 0.8668, 0.1731, 0.7306], ["N", 0.6559, 0.3398, 0.661], ["O", 0.9728, 0.3865, 0.8514], ["O", 0.1783, 0.3867, 0.7623], ["O", 0.8835, 0.3557, 0.9059], ["Al", 0.5798, 0.6895, 0.6876], ["O", 0.7372, 0.1701, 0.7516], ["N", 0.9744, 0.3425, 0.7129], ["Hf", 0.3766, 0.5518, 0.7957], ["Al", 0.8204, 0.4871, 0.6718], ["Al", 0.0006, 0.8255, 0.9463], ["Al", 0.6758, 0.6749, 0.9434], ["Al", 0.1679, 0.1746, 0.6708], ["O", 0.8511, 0.0278, 0.709], ["N", 0.1615, 0.8234, 0.9561], ["O", 0.9814, 0.1163, 0.8274], ["O", 0.4909, 0.9572, 0.9594], ["O", 0.4909, 0.9599, 0.7497], ["N", 0.0028, 0.9984, 0.6593], ["Hf", 0.2964, 0.8279, 0.6857], ["Al", 0.7146, 0.7186, 0.7785], ["O", 0.6931, 0.1931, 0.8569], ["O", 0.4483, 0.6692, 0.8331], ["O", 0.6357, 0.3434, 0.9578], ["N", 0.7303, 0.4052, 0.8134], ["O", 0.1224, 0.6364, 0.9051], ["Hf", 0.3749, 0.0002, 0.9315], ["Al", 0.5517, 0.4566, 0.7462], ["O", 0.8112, 0.6451, 0.7612], ["O", 0.4204, 0.121, 0.7701], ["O", 0.4362, 0.6282, 0.913], ["O", 0.5415, 0.1337, 0.9028], ["Al", 0.002, 0.5192, 0.8781], ["N", 0.9827, 0.5195, 0.767], ["Al", 0.9853, 0.3253, 0.6736], ["O", 0.6392, 0.6044, 0.7148], ["Al", 0.361, 0.9356, 0.7755], ["O", 0.3053, 0.6625, 0.6583], ["O", 0.9045, 0.2647, 0.8013], ["O", 0.1755, 0.8224, 0.7703], ["Al", 0.0368, 0.3964, 0.7776], ["O", 0.4888, 0.7605, 0.7087], ["O", 0.6425, 0.9645, 0.8141], ["Al", 0.7769, 0.5532, 0.8389], ["Al", 0.1683, 0.6658, 0.9431], ["Hf", 0.1278, 0.6781, 0.8061], ["O", 0.1467, 0.8254, 0.6593], ["Hf", 0.4609, 0.5181, 0.88], ["Al", 0.2263, 0.3335, 0.7308], ["O", 0.9486, 0.1117, 0.7576], ["N", 0.8882, 0.1873, 0.9572], ["O", 0.5311, 0.5384, 0.9618], ["O", 0.7648, 0.0577, 0.9017], ["Al", 0.3109, 0.6302, 0.7279], ["Al", 0.9765, 0.3552, 0.9373], ["Al", 0.8027, 0.4823, 0.7758], ["Hf", 0.4584, 0.3353, 0.9472], ["N", 0.3186, 0.6509, 0.9598], ["Al", 0.5391, 0.8318, 0.7475], ["O", 0.6917, 0.8348, 0.6623], ["Al", 0.1929, 0.2829, 0.902], ["Al", 0.4921, 0.1898, 0.6755], ["N", 0.3846, 0.3535, 0.9079], ["Al", 0.3163, 0.501, 0.941], ["O", 0.4784, 0.5562, 0.6603], ["O", 0.373, 0.8287, 0.914], ["N", 0.3315, 0.1853, 0.6612]]}, "definitions": "The barrier for holes is the channel's valence edge less the insulator's, and that for electrons is the insulator's conduction edge less the channel's. By our own rule, the glass's valence edge passes over one filled level for every 20 anions, which in oxides usually puts it 0.2 to 0.7 eV under the highest, and with nitrogen can put it further. Its conduction edge passes over up to as many empty levels that are spread over fewer than ten atoms.", "run_times": ["r²SCAN and HSE06 on the channel's crystal (4 atoms): 11 s on 16 vCPUs (Intel Xeon).", "melt, quench and vibrations of the glass with PET-MAD, 6 runs (123 atoms): 2,396 to 3,025 s each on 4 vCPUs (AMD EPYC).", "r²SCAN relaxation of the glass in the DFT code, 6 runs (123 atoms): 190 to 722 s each on 16 vCPUs (Intel Xeon).", "levels of the glass in the DFT code, once with HSE06 and twice with dielectric-dependent PBE0, 6 runs (123 atoms): 408 to 781 s each on 16 vCPUs (Intel Xeon).", "melt and quench of the insulator on the channel with PET-MAD, 10 runs (299 atoms): 729 to 2,832 s each on 16 vCPUs (AMD EPYC, Intel Xeon).", "r²SCAN relaxation of the stack in the DFT code, 10 runs (389 atoms): 439 to 1,139 s each on 16 vCPUs (AMD EPYC, Intel Xeon)."]}